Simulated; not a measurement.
{"formula": "LaPdAg4", "space_group": "F-43m", "property": "relaxed structure and formation energy", "method": {"name": "r²SCAN", "program": "dft", "known_error": "On alloys and other crystals with few anions or none in our tests, it missed measured formation enthalpies by 0.05 eV per atom and volumes by 1.5% on average. Its competing phases and elements may have used any of our builds. Put on one zero, their energies agreed within 0.13 meV per atom in nine of ten, but about one magnetic run in fifty ended in another state."}, "notes": ["A learned potential took the relaxation's first steps, and DFT finished it. No distortion of lower symmetry was looked for, except any that an order of spins or orbitals brings, so the crystal may be unstable against one.", "The hull is built from a list of measured and predicted phases of these elements, in the same method. Most of those were relaxed by a learned potential and then loosely by DFT, which in a few left the potential's cell as it was.", "In our tests the cohesive energies of 22 transition metals missed by 0.4 eV per atom on average, and a compound carries its elements' errors in proportion.", "The states at the Fermi level are averaged over about 0.1 eV.", "The formation energy is relative to double hcp La, fcc Pd (ferromagnetic in r²SCAN, unlike the real metal; the moments lower that metal by about 10 meV per Pd atom) and fcc Ag.", "Our list of phases has no other structure of this formula, so none was compared."], "values": {"formation_energy_eV_per_atom": -0.248, "energy_above_hull_meV_per_atom": 70, "cohesive_energy_eV_per_atom": 3.5, "band_gap_eV": 0.0, "states_at_fermi_level_per_eV_per_atom": 0.68, "unenhanced_sommerfeld_coefficient_mJ_per_K2_per_mol_of_atoms": 1.6, "density_g_per_cm3": 9.45, "volume_Å3_per_atom": 19.83, "magnetic_order": "none", "dimensions_of_bonding": 3, "is_polar": false, "nearest_neighbours_Å": {"Ag–Ag": 2.74, "Pd–Ag": 3.23, "La–Ag": 3.24}, "neighbours": {"La": "12 Ag at 3.24 Å and 4 Pd at 3.38 Å", "Pd": "12 Ag at 3.23 Å and 4 La at 3.38 Å", "Ag": "6 Ag (3 at 2.74 and 3 at 2.78 Å), 3 Pd at 3.23 Å and 3 La at 3.24 Å [icosahedron]"}, "lowest_mixture_of_other_formulas": [{"formula": "LaPdAg", "space_group": "Pnma", "share_of_atoms": 0.5, "formation_energy_eV_per_atom": -0.636, "structure_is_by_analogy": true}, {"formula": "Ag", "share_of_atoms": 0.5}], "energy_above_that_mixture_meV_per_atom": 70}, "structure": {"cell": {"a": 7.807}, "sites": [["La", "4a", 0, 0, 0], ["Pd", "4c", 0.25, 0.25, 0.25], ["Ag", "16e", 0.6241, 0.6241, 0.6241]], "relaxed_in": "r²SCAN", "before_relaxation": {"source": "a calculated one from the Alexandria database", "space_group": "F-43m", "cell": {"a": 7.872}, "sites": [["La", "4a", 0, 0, 0], ["Pd", "4c", 0.25, 0.25, 0.25], ["Ag", "16e", 0.6243, 0.6243, 0.6243]]}}, "notes_on_the_results": {"notes": ["No lower state came from starting with parallel or opposed spins."]}, "run_times": {"relaxation_and_ground_state": ["The learned potential PET-MAD, first guess at the structure, which DFT may not use (6 atoms): 14 s on 4 vCPUs (AMD EPYC).", "r²SCAN single point, 9 runs: from 6 s (6 atoms, 7×7×7 k-mesh, light settings) to 31 s (12 atoms, 216 k-points, spin-polarised, light settings) on 4 vCPUs (AMD EPYC), summing to 93 s.", "r²SCAN single point (12 atoms, 256 k-points, spin-polarised, light settings): 14 s on 16 vCPUs (Intel Xeon).", "r²SCAN relaxation (6 atoms, 7×7×7 k-mesh, 4 steps): 9 s on 4 vCPUs (AMD EPYC).", "r²SCAN single point with band energies (6 atoms, 7×7×7 k-mesh, bands at 72 k-points): 12 s on 4 vCPUs (AMD EPYC).", "Together these used 12 vCPU-minutes."]}}